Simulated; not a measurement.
{"film": "amorphous Ga–Zn oxide (Ga:Zn = 1:1)", "defect": "an oxygen vacancy", "method": "Plane-wave PAW DFT in VASP 6.6.1, with the potentials In_d, Ga_d_GW, Zn, O and H, at 450 eV, in a periodic amorphous cell of about 72 metal atoms, made self-consistent at the one k-point (¼, ¼, ¼). Each run begins with a rough one in PBEsol, which in a charged cell gives a BRMIX warning, as it starts from neutral atoms. Every run is a single point at a structure that r²SCAN relaxed in our DFT code, in a cell that a learned potential had quenched. A defect's structure is a minimum from a search about one site. It needn't be the lowest there, nor its charge the stable one. The cell has one defect for about 100 O, and a uniform background cancels any charge. Its O are matched to the perfect film's by the least movement, which also names any vacant site, and a distance from the defect is from the nearest of that site and its H. r²SCAN and LAK are meta-GGAs, and HSE06 is a screened hybrid. A shift is a core electron's binding energy, as XPS sees it, less its element's mean in the perfect cell. An initial-state shift has no hole, and is that of the depth of r²SCAN's 1s level, for the metals too. A shift with the hole comes from the cost in total energy of taking an electron from one atom's O 1s, In 3d, Ga 2p or Zn 2p shell and out of the cell, while the valence electrons relax, without spin, and the atoms and the other core electrons are held. That cost less the 1s level's depth is set against its mean over eight O, or two atoms of that metal, drawn at random from the perfect cell, and the difference is added to the initial-state shift. A defect's cell is aligned with the perfect one on the levels of the half of the atoms that lie furthest from the defect. The atoms described are any hydroxyl's O, the nearest metal to any H on metal and, where electrons are trapped, the nearby metal or pair of metals whose spheres gain most s electrons in r²SCAN. Beside an H, those must also match the metals that hold the electrons in our DFT code. If that leaves no O or no metal, the most changed one is added, which is that within 4 Å whose 1s level the defect moves most, up or down. In, Ga and Zn count as bonded to O within 2.65, 2.35 and 2.5 Å, and to H within 2.45, 2.2 and 2.25, and H to O within 1.3.", "film's_making": "The film is modelled by 8 cubic, periodic and stoichiometric cells of 162 atoms, with no surface and no hydrogen of their own. A learned potential cooled each from a melt, at 10 K/ps from 1,900 to 700 K, at no pressure. r²SCAN relaxed the cells to zero pressure, though a cube keeps a shear stress of about 1 GPa, and aged them: it put a vacancy (neutral, and +2) or a proton at each O, or a hydride beside each metal atom, relaxed, undid that and relaxed again, and kept any form that was over 0.04 eV lower with no O–O or metal–metal bond. A wider search can still find lower ones. A sputtered or ALD film isn't made so, and its structure may differ.", "known_errors": "An initial-state shift can have the wrong sign beside a defect: in our first 450 or so defects, r²SCAN's hole added 0.4 to 1.0 eV at a hydroxyl, and took 0.3 to 1.0 eV from a metal with trapped electrons, 0.2 ± 0.1 from a hydride's metal and 0.1 ± 0.2 from an O beside a vacancy. Beside a charged defect that was alone, with no free carriers, the shifts would be roughly 0.2 eV higher for each positive charge and lower for each negative one, which can be 100% of them, and that isn't added. The few drawn atoms leave the zero of the shifts with a hole unsure by about 0.04 eV, or 8% of a shift of 0.5 eV. In five defects' cells, a cutoff of 600 eV or four k-points moved r²SCAN's shifts by at most 0.01 eV, or 2% of their mean size. Between gases, such shifts were within about 5% of those of PySCF with all electrons, though each metal had only two or three gases. No larger cell was tried, and no second code has repeated a film.", "lab_check": "Against hydroxyls' measured O 1s shifts in eight crystalline hydroxides and oxyhydroxides, r²SCAN's were 14% (0.16 eV) off on average, mostly too small, which passes our bar of 25%. LAK's and HSE06's were 12% off. In amorphous InGaZnO₄, ZnGa₂O₄ and ZnAl₂O₄, seven separations of O 1s from a metal's line, less the same in that metal's own oxide, were 92% (0.23 eV) off in r²SCAN, which misses that bar, though the sources themselves scatter by 0.1 to 0.3 eV. The shifts of metal–metal bonds in GaSe and InSe had the right sign and were 33% too small, but are too few for a test. No shift at a vacancy or a hydride was checked.", "series": "XPS shifts: oxygen vacancies in amorphous Ga–Zn oxide (Ga:Zn = 1:1)", "cell": {"name": "cell 7, site 87, from a later search", "atoms_with_no_defect": "Ga36 Zn36 O90", "side_Å": 12.69, "film's_density_g/cm³": 5.17}, "charge": "+2", "metals_about_the_vacant_site_in_the_perfect_film": "Ga2Zn", "atoms_within_4_Å_of_the_defect_or_described_below,_by_their_numbers_in_this_cell,_xyz_in_Å": "the vacant site: 0.00 0.00 0.00; Ga 17: 1.48 0.22 -0.98; O 142: 1.45 -1.35 -0.04; O 104: -0.14 0.76 -1.96; O 99: 1.86 1.44 0.31; Zn 51: 0.31 2.11 1.32; Ga 27: 0.06 -2.55 -0.09; O 158: -1.38 -1.85 -1.16; Ga 4: -1.66 -0.24 -2.10; O 87: -0.27 3.10 -0.25; O 115: -1.09 1.63 2.53; O 117: -3.02 0.26 -1.06; Ga 22: -0.29 2.69 -1.98; O 119: 2.51 0.41 -2.46; Zn 50: -3.28 -1.44 -0.23; O 80: -0.29 -3.33 1.49; Zn 53: 3.11 -1.56 1.21; Ga 32: -0.44 0.45 3.83; O 137: -0.39 -1.34 3.73", "about_this_form": ["A wider search in r²SCAN has since found a lower form at this site and charge.", "The film doesn't go back once this defect is undone, so its changes include a lasting rearrangement."], "atoms": [{"line": "O 1s of atom 104", "is": "the most changed O within 4 Å", "neighbours_(and_how_many_O_each_metal_has)": "Ga at 1.83 Å (4 O), Ga at 1.93 Å (4 O), Ga at 1.97 Å (4 O)", "from_the_defect_Å": 2.11, "in_the_perfect_film": "Ga at 1.83 Å (4 O), Ga at 1.88 Å (4 O), Ga at 2.11 Å (5 O)", "moved_from_there_Å": 0.82, "initial-state_shift_in_r²SCAN_eV": 1.13, "of_which_the_change_from_the_perfect_film_eV": 0.82, "shift_with_the_hole_eV": {"r²SCAN": 1.24, "LAK": 1.27, "HSE06": 1.32}}, {"line": "Ga 2p of atom 4", "is": "the most changed metal within 4 Å", "neighbours": "O at 1.79, 1.83, 1.89 and 1.99 Å; nearest metal Zn at 2.76 Å", "from_the_defect_Å": 2.69, "in_the_perfect_film": "O at 1.81, 1.83, 1.83 and 1.90 Å; nearest metal Zn at 2.74 Å", "moved_from_there_Å": 0.86, "initial-state_shift_in_r²SCAN_eV": 1.02, "of_which_the_change_from_the_perfect_film_eV": 0.96, "shift_with_the_hole_eV": {"r²SCAN": 0.97, "LAK": 0.99, "HSE06": 1.04}}], "other_atoms_within_4_Å": {"columns": "the atom (and its neighbours), its distance from the defect in Å, its initial-state shift in r²SCAN, and the change in that from the perfect film, in eV", "rows": ["Ga 17 (4 O) 1.79 0.49 0.46", "O 142 (Ga2Zn) 1.98 0.57 0.56", "O 99 (Ga2Zn) 2.37 0.07 0.36", "Zn 51 (4 O) 2.51 0.12 0.35", "Ga 27 (4 O) 2.55 0.22 0.13", "O 158 (Ga2Zn2) 2.59 0.79 0.38", "O 87 (GaZn2) 3.12 -0.24 -0.11", "O 115 (Ga2Zn) 3.21 0.21 0.08", "O 117 (GaZn2) 3.22 0.14 0.16", "Ga 22 (4 O) 3.35 0.48 0.30", "O 119 (Ga3) 3.54 0.33 0.05", "Zn 50 (4 O) 3.59 0.42 0.04", "O 80 (GaZn2) 3.66 -0.17 0.08", "Zn 53 (4 O) 3.68 -0.12 0.16", "Ga 32 (4 O) 3.89 -0.10 0.12", "O 137 (GaZn2) 3.98 -0.35 0.05"]}, "initial-state_shifts_in_r²SCAN_of_the_cell's_89_O": {"mean_change_from_the_perfect_film_of_the_10_within_4_Å_eV": 0.24, "greatest_eV": {"here": 2.02, "at_the_same_sites_in_the_perfect_film": 0.78}, "number_over_+0.8_eV": {"here": 4, "at_the_same_sites_in_the_perfect_film": 0}}, "rough_addition_to_the_shifts_beside_the_defect_if_it_were_alone,_with_no_background_or_free_carriers,_as_a_point_charge_in_the_film's_calculated_static_permittivity_eV": 0.49, "mean_seconds_for_one_hole_on_16_vCPUs,_with_the_last_two_starting_from_r²SCAN's_orbitals": {"the start in PBEsol": 252, "r²SCAN": 360, "LAK": 391, "HSE06": 2726}, "run_times": ["r²SCAN ground state, with core levels and field gradients, in VASP, 2 runs (161 to 162 atoms): 531 to 645 s each on 16 vCPUs (AMD EPYC, Intel Xeon).", "single points with a core hole in r²SCAN, then LAK, then HSE06, in VASP, 2 runs (161 atoms): 3,245 to 4,215 s each on 16 vCPUs (AMD EPYC, Intel Xeon).", "LAK ground state, with core levels and field gradients, in VASP (161 atoms): 815 s on 16 vCPUs (AMD EPYC).", "HSE06 ground state, with core levels and field gradients, in VASP (161 atoms): 3,239 s on 16 vCPUs (AMD EPYC)."]}